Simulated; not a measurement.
{"formula": "ScZrTi2As2", "space_group": "I4mm", "property": "surface energy and work function", "of": {"face": "(1 0 1)", "terminations": ["Ti, with Zr at 0.65 Å beneath it as cut", "Sc, with As at 0.70 Å beneath it as cut"]}, "method": {"name": "r²SCAN on a slab", "program": "dft", "known_error": "In our r²SCAN tests on four faces of Fe and Ni, work functions were 0.25 to 1.0 eV too low, and Fe's mean surface energy matched measurement; other magnets' are untested."}, "notes": ["The slab was started in the crystal's magnetic order, and no other was tried at the face.", "The surface stress is rough: in our test on one face of a metal, it went from 0.8 to 1.9 N/m with the mesh and the thickness.", "The moments are sizes, for each element's outermost atoms, however deep those lie. Each is within a sphere whose radius is about 0.4 of its atom's shortest bond, so a change in that bond at the face changes the value by that alone.", "The slab's two sides differ, so its energy and stress are their means, and any pair of numbers is in the order of the terminations.", "The slab is bare and stoichiometric. A learned potential (PET-OMat) chose its cut and starting positions, from which r²SCAN relaxed it, with its middle held. A reconstruction may have been missed, and no other thickness was tried."], "caution": "The crystal's structure or ground state is in some doubt; see the notes after the results.", "values": {"mean_surface_energy_J_per_m2": 1.91, "work_function_eV": [3.22, 3.14], "mean_tensile_surface_stress_averaged_over_directions_N_per_m": 1.6, "outer_atoms_move_out_from_slab_middle_A": [{"Ti": 0.0}, {"Sc": -0.23}], "moment_within_spheres_of_topmost_atoms_μB": [{"Ti": 1.12}, {"Ti": 0.88}], "their_moment_within_spheres_in_the_crystal_μB": [{"Ti": 0.55}, {"Ti": 0.55}]}, "structure": {"cell": {"a": 3.799, "c": 14.786}, "sites": [["Sc", "2a", 0, 0, 0], ["Zr", "2a", 0, 0, 0.3566], ["Ti", "4b", 0, 0.5, 0.1793], ["As", "2a", 0, 0, 0.5476], ["As", "2a", 0, 0, 0.8103]], "relaxed_in": "r²SCAN", "starting_structure": "a calculated one, made by putting other elements into a structure from the Materials Project or the Crystallography Open Database and relaxing it with the learned potential PET-OMat", "slab": {"atoms": 48, "thickness_A": 14.7, "surface_cell": {"a": 7.6, "b": 7.87, "gamma": 76.0}}}, "ground_state": {"method": "r²SCAN", "program": "dft", "energy_above_hull_meV_per_atom": 0, "magnetic_order": "antiferromagnetic"}, "notes_on_the_results": {"notes": ["The cut breaks 10.3 Sc–Ti (3.26 Å), 6.9 Sc–As (2.77 to 2.78 Å), 6.9 Sc–Zr (3.42 to 3.43 Å), 6.9 Ti–As (2.71 to 2.73 Å), 6.9 Ti–Ti (2.65 to 2.73 Å), 6.9 Zr–As (2.77 to 2.78 Å), 3.4 Zr–Ti (3.24 Å) and 3.4 Zr–Zr (3.80 Å) bonds per nm², for the two new faces together.", "Another cut of this face gives 1.85 J/m², as the mean of its two sides.", "The remaining notes are on the crystal's structure and ground state.", "Only some starts reach its moments, and DFT often gives such a metal moments that the real one lacks, so this one's may not be real.", "In its magnetic order, a distortion shifts atoms by up to 0.03 Å, which is averaged out in the structure that is given."]}, "run_times": {"this_property": ["The learned potential PET-OMat, first guess at the structure, which DFT may not use (24 atoms): 11 s on 4 vCPUs (AMD EPYC).", "The learned potential PET-OMat, screening and relaxations of candidate slabs, 3 runs (at most 96 atoms): from 91 s (1 face) to 3.0 min (10 faces) on 16 vCPUs, summing to 6.1 min.", "r²SCAN relaxation in a fixed cell (48 atoms, 25 k-points, spin-polarised, cell with vacuum, 5 steps): 18 s on one H100 GPU.", "r²SCAN single point, 2 runs (spin-polarised): 3.9 min (24 atoms, 576 k-points) and 6.8 min (48 atoms, 64 k-points, cell with vacuum) on 16 vCPUs (AMD EPYC).", "r²SCAN relaxation in a fixed cell, 4 runs (48 atoms, spin-polarised, cell with vacuum): from 5.3 min (25 k-points, 6 steps) to 25 min (20 k-points, 8 steps) on 16 vCPUs, summing to 70 min.", "r²SCAN single point, 6 runs (spin-polarised): from 5.4 min (24 atoms, 528 k-points) to 20 min (48 atoms, 56 k-points, cell with vacuum) on 16 vCPUs, summing to 79 min.", "Together these used 44 vCPU-hours and 18 s of an H100.", "These runs were for 5 cuts of its faces together."]}}